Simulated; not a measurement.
{"formula": "BiSbBr6", "space_group": "C2", "property": "spin–orbit splittings at the band edges", "method": {"name": "r²SCAN with spin–orbit coupling", "program": "dft", "known_error": "In our tests on 11 semiconductors with no atom heavier than tellurium, r²SCAN's split-off energies were typically 5% under the measured ones (in Carrier and Wei, arXiv:cond-mat/0403409), while its gaps are usually too narrow, and its spin splittings have had only one test against measurement (Sakano et al., arXiv:1205.3005)."}, "notes": ["The bands, and so the gap, were made self-consistent with spin–orbit coupling, with no atom moved.", "Coordinates of k are in the reciprocal axes of the conventional cell.", "The remaining notes are on the crystal's structure and ground state.", "Without spin–orbit coupling, the gap in r²SCAN+rVV10 of a compound of Pb, Bi or Po can be far wider than the real one, as it is in PbTe and Bi₂Te₃.", "With spin–orbit coupling a gap in r²SCAN+rVV10 is usually too narrow, so it needn't be nearer the real one than the gap without."], "values": {"r²SCAN_gap_without_the_coupling_eV": 2.58, "r²SCAN_gap_with_the_coupling_eV": 1.98, "valence_top_at": "near k = (0.06, 0, 0.44)", "conduction_bottom_at": "near k = (0.03, 0, 0.43)", "valence_spin_splitting_meV": 7, "valence_spin_splitting_coefficient_α_eV_Å": 0.09, "conduction_spin_splitting_meV": 21, "conduction_spin_splitting_coefficient_α_eV_Å": 0.18}, "structure": {"cell": {"a": 7.05, "b": 12.215, "c": 6.809, "beta": 110}, "sites": [["Bi", "2a", 0, 0, 0], ["Sb", "2a", 0, 0.3327, 0], ["Br", "4c", 0.2426, 0.3345, 0.746], ["Br", "4c", 0.2424, 0.1692, 0.261], ["Br", "4c", 0.251, 0.9948, 0.7446]], "relaxed_in": "r²SCAN+rVV10", "starting_structure": "a calculated one from the Open Quantum Materials Database"}, "ground_state": {"method": "r²SCAN+rVV10", "program": "dft", "energy_above_hull_meV_per_atom": 12, "magnetic_order": "none"}, "notes_on_the_results": {"notes": ["Without the coupling, neither edge is a threefold level that lies clear of the other bands, so no split-off energy is given.", "Spins at the valence edge: the band's two branches lie 7.0 meV apart. The edge lies 0.062 Å⁻¹ from the zone-boundary point k = (0, 0, 0.5), where time reversal makes them meet, and under 1 meV higher than the band there. Near that point they part by 2αk, with a linear coefficient α of 0.09 eV Å roughly along [2 0 3] and 0.05 across it. The spins point towards the point or away from it, in a radial pattern. Their component along any one axis makes up at most 62% of their squared length, with each direction of k weighted by its splitting squared. Rashba's pattern makes up 12% of the spins' squared length, with the same weights.", "Spins at the conduction edge: the band's two branches lie 21 meV apart. The edge lies 0.064 Å⁻¹ from the zone-boundary point k = (0, 0, 0.5), where time reversal makes them meet, and 5.1 meV lower than the band there. Near that point they part by 2αk, with a linear coefficient α of 0.18 eV Å roughly across [3 0 2] and next to nothing along it. The spins point towards the point or away from it, in a radial pattern. Their component along any one axis makes up at most 54% of their squared length, with each direction of k weighted by its splitting squared. Rashba's pattern makes up 10% of the spins' squared length, with the same weights."]}, "run_times": {"this_property": ["r²SCAN single point, 2 runs (8 atoms): 12 s (36 k-points) and 20 s (135 k-points) on 4 vCPUs (Intel Xeon).", "r²SCAN single point with band energies, 2 runs (8 atoms, 36 k-points): 11 s (bands at 5 k-points) and 22 s (bands at 65 k-points) on 4 vCPUs (Intel Xeon).", "r²SCAN+SOC single point with band energies (8 atoms, 36 k-points, with a search for the band edges over many further k-points): 44 s on 16 vCPUs (Intel Xeon).", "Together these used 16 vCPU-minutes."]}}